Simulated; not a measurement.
{"formula": "CsRbSnSe3", "space_group": "C2/m", "property": "orbital make-up of the electronic states", "method": {"name": "r²SCAN+rVV10, with Löwdin's projections of the states", "program": "our DFT code", "known_error": "In our tests on 61 crystals, our DFT code and VASP agreed within 0.05 eV on a centre and 1 point on a share nine times in ten, but another choice of orbitals often changes a share by 10 to 60% of itself, and typically moves a centre by 0.1 eV, or by 0.3 for an early metal's d and 0.7 for a metal's p."}, "notes": ["Our DFT code projects the states on free atoms' orbitals, made orthogonal by Löwdin's method, and our own script averages over energy, so counts and shares are approximate.", "A shell's centre is the mean energy of the middle 80% of its filled states, over all its element's atoms, and its marks are the means around their 10% and 90% points. Its count includes its share of the bonds, so a formally empty shell has one too.", "Energies are from the valence-band top, and states are counted down to −17 eV. A shell may have gaps between its marks, so its centre is a mean and needn't be a level. Weight in a distant band can pull a mark far out, and the centre too.", "The shares of the highest filled and the lowest empty state are means over any states that are degenerate with them. Those within 0.3 eV can differ, since a flatter band nearby can outweigh that state.", "The rest of the states lies in shells that aren't named, such as most elements' outer s, or in no orbital, as between the atoms. Most metals' empty p shells aren't projected on, so their neighbours' counts and shares take in part of that weight.", "The empty d shell of Cs isn't projected on, so the other atoms' shares take in part of that weight.", "These states are calculated without spin–orbit coupling, which would split Cs 5p, Rb 4p, Se 4p and Sn 5p.", "The remaining notes are on the crystal's structure and ground state.", "The gap in r²SCAN+rVV10 is typically 20 to 30% too narrow, by our tests."], "values": {"filled_shells": {"Cs 5p": {"electrons_per_atom": 6.0, "centre_eV": -7.59, "lower_mark_eV": -7.7, "upper_mark_eV": -7.5}, "Rb 4p": {"electrons_per_atom": 6.0, "centre_eV": -10.12, "lower_mark_eV": -10.2, "upper_mark_eV": -10.0}, "Sn 5s": {"electrons_per_atom": 1.2, "centre_eV": -7.5, "lower_mark_eV": -12.8, "upper_mark_eV": -5.8}, "Sn 5p": {"electrons_per_atom": 2.1, "centre_eV": null, "lower_mark_eV": null, "upper_mark_eV": -1.8}, "Se 4p": {"electrons_per_atom": 4.8, "centre_eV": -1.16, "lower_mark_eV": -3.9, "upper_mark_eV": -0.2}}, "shares_within_0.3_eV_of_the_valence_band_top_percent": {"Se 4p": 97, "the rest": 3}, "shares_within_0.3_eV_of_the_conduction_band_bottom_percent": {"Se 4p": 48, "Sn 5s": 31, "Sn 5p": 6, "the rest": 14}, "shares_of_the_highest_filled_state_percent": {"Se 4p": 98, "the rest": 2}, "shares_of_the_lowest_empty_state_percent": {"Se 4p": 43, "Sn 5s": 32, "Sn 5p": 8, "the rest": 17}}, "structure": {"cell": {"a": 14.481, "b": 7.34, "c": 10.437, "beta": 125.83}, "sites": [["Cs", "4i", 0.1926, 0, 0.822], ["Rb", "4i", 0.4141, 0, 0.6332], ["Sn", "4i", 0.1264, 0, 0.1947], ["Se", "4g", 0, 0.262, 0], ["Se", "4i", 0.119, 0, 0.425], ["Se", "4i", 0.3144, 0, 0.2416]], "relaxed_in": "r²SCAN+rVV10", "starting_structure": "a calculated one, made by putting other elements into a structure from the Materials Project or the Crystallography Open Database and relaxing it with the learned potential PET-OMat"}, "ground_state": {"method": "r²SCAN+rVV10", "program": "our DFT code", "energy_above_hull_meV_per_atom": 0, "magnetic_order": "none"}, "notes_on_the_results": {"notes": ["Part of Sn 5p lies far down, among the s bands, which pull its lower mark down to −11.8 eV, and can pull its centre too, which comes out at −4.53 eV, so neither is given as a value.", "The highest energy at which Cs 5p holds most of the states is −7.45 eV, and the next band begins 1.10 eV above that. The highest energy at which Rb 4p holds most of the states is −10.00 eV, and the next band begins 2.25 eV above that."]}, "run_times": {"this_property": ["Our DFT code, r²SCAN+rVV10 single point with density of states (12 atoms, 4×4×4 k-mesh, 9×9×9 k-mesh for the density of states): 98 s on 16 vCPUs (Intel Xeon)."]}}